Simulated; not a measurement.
{"material": "R-3m Sb(0001) on Fd-3m LaPt₂(111)", "family": "joints between two conductors", "design": {"substrate": "LaPt2", "film": "Sb", "fit": 1}, "method": "One abrupt interface between two stoichiometric slabs in vacuum, at 0 K, with the film strained to the substrate. Indices are on the axes of each space group's standard setting. Each crystal was relaxed beforehand in r²SCAN+rVV10 in VASP. The learned potential PET-MAD ranked its faces and endings, and with D3 chose the arrangement, and but for magnetic metals and some other magnets set the film's thinning and inner displacements and each slab's far face, which DFT holds as they are. r²SCAN+rVV10 in our DFT code (PAW, 480 eV, dipole correction) relaxed up to 6 Å on each side of the interface, and the same atoms of each slab alone, for up to three pairs of endings. The values are those of the pair with the highest work of separation less the cost of its two cuts, which is the potential's less what the bare slabs gain in DFT.", "check_against_measurements": {"summary": "The works were compared with published values for 30 pairs. The 6 pairs of solid elements, whose values rest on estimated surface energies, were 0.27 J/m² off (root mean square), but the 24 of a metal on a carbide, nitride or boride, mostly measured as liquid drops and then raised by 28% (the median by which the solid metals' calculated surface energies exceed their liquids' measured surface tensions), were 1.3 J/m² too high on average, and their differences hardly beat predicting none (1.15 against 1.26 J/m²). The work functions of 41 faces, nearly all of elements, were 0.31 eV off, and 0.11 eV too low on average. Works between other compounds, and the distance, are unchecked. About a fifth of the library was added after this comparison: most of its magnets, ordered alloys and semimetals, every crystal of over 24 atoms, and those with Pr, Nd or a noble gas.", "properties": {"work of separation": {"bar": "missed, with an error in a change of 1.18 J/m², against a bar of 0.45 and 1.44 for predicting no change", "least_change_taken_as_resolved": "1.45 J/m²"}, "contact potential": {"bar": "missed, with an error in a change of 0.41 eV, against a bar of 0.30 and 0.82 for predicting no change", "least_change_taken_as_resolved": "0.45 eV"}}}, "warnings": ["Nothing tests how far the two crystals would react in time, or whether this interface could be grown. Other faces, endings or oxygen contents can give very different values."], "caution": "Some of these results are doubtful; see the notes after them.", "substrate": {"formula": "LaPt2", "space_group": "Fd-3m", "lattice_lengths_A": [7.801, 7.801, 7.801], "face": "(111)", "cells_in_the_ending": 1, "outer_planes_before_relaxing": "La, Pt₃ at 1.7 Å", "on_the_relaxed_bare_face": "each element's outermost atom lies at a depth of 0.0 Å for La and 1.5 Å for Pt", "bare_work_function_eV": 2.37}, "film": {"formula": "Sb", "space_group": "R-3m", "lattice_lengths_A": [4.33, 4.33, 11.337], "face": "(0001)", "cells_in_the_ending": 1, "outer_planes_before_relaxing": "Sb, Sb at 1.5 Å", "note": "The lattice lengths are the unstrained crystal's, and the bare levels the strained film's.", "bare_work_function_eV": 4.02}, "fit": "7 cells of Sb(0001) on 4 of LaPt₂(111), with [1-540] along [10-1], in 105.4 Å² and 128 atoms; the film is strained by −3.7% and −3.7% in the plane and +5.1% along its normal", "values": {"work_of_separation_J_per_m2": 1.62, "shortest_distance_across_A": 2.63, "contact_potential_eV": 1.66}, "standard_errors": {"work_of_separation_J_per_m2": 0.02, "contact_potential_eV": 0.76, "shortest_distance_across_A": 0.06}, "definitions": {"work_of_separation_J_per_m2": "The energy to part the interface into two relaxed slabs, with the film still strained.", "shortest_distance_across_A": "The shortest distance between an atom of the substrate and one of the film.", "contact_potential_eV": "The film's work function less the substrate's, on the bare faces that join.", "standard_errors": "Rough allowances for tied endings, a field in a slab, charge in r²SCAN's bands or a semimetal's gap on the k-mesh. They aren't statistical, and leave out the method's own error."}, "search": ["the learned potential PET-MAD, with D3's dispersion, relaxed 48 placings of 3 pairs of endings, and has a work of separation of 1.76 J/m² for this one", "LaPt₂ ends, before relaxing and in one cell of its face, in La, Pt₃ at 1.7 Å", "Sb ends, before relaxing and in one cell of its face, in Sb, Sb at 1.5 Å"], "other_endings": ["in the same DFT with LaPt₂ ending in Pt, La at 0.6 Å, Pt₃ at 2.3 Å, which ranks 0.04 J/m² behind: contact potential +0.13 eV and work of separation 1.58 J/m², with a bare work function of 3.89 eV for LaPt₂ and Sb–Pt nearest across (its joined cell's furthest atom, of Sb, moved 0.51 Å)", "in the same DFT with LaPt₂ ending in La, Pt at 0.6 Å, La at 1.1 Å, Pt₃ at 2.8 Å, which ranks 0.10 J/m² behind: contact potential +0.60 eV and work of separation 1.60 J/m², with a bare work function of 3.42 eV for LaPt₂ and Sb–Pt nearest across (its joined cell's furthest atom, of Sb, moved 1.86 Å; less sure, for a rearranged joined cell)", "another pair of endings ties with the first, in this ranking or in the potential's alone, so its values could have come first"], "bonding": "shortest distance across 2.63 Å (Sb–Pt, the film's atom first); contacts within 1.17 times their covalent radii and 0.7 Å of both atoms' shortest: Sb–Pt 8.5 per nm² at 2.63–3.11 Å, Sb–La 18.0 per nm² at 3.20–3.89 Å", "structure": {"cell_A": [[11.032, 0.0, 0.0], [-5.516, 9.554, 0.0], [0.0, 0.0, 43.2]], "symbols": "Pt La Pt Pt Pt La Pt La Pt Pt Pt La Pt La Pt Pt Pt La Pt La Pt Pt Pt La Pt La Pt Pt Pt La Pt La Pt Pt Pt La Pt La Pt Pt Pt La Pt La Pt Pt Pt La Pt La Pt Pt Pt La Pt La Pt Pt Pt La Pt La Pt Pt Pt La Pt La Pt Pt Pt La Sb Sb Sb Sb Sb Sb Sb Sb Sb Sb Sb Sb Sb Sb Sb Sb Sb Sb Sb Sb Sb Sb Sb Sb Sb Sb Sb Sb Sb Sb Sb Sb Sb Sb Sb Sb Sb Sb Sb Sb Sb Sb Sb Sb Sb Sb Sb Sb Sb Sb Sb Sb Sb Sb Sb Sb", "substrate_atoms": 72, "positions_from_the_learned_potential_A": [[0.01, 0.03, 7.32], [-0.0, 3.19, 7.61], [4.14, 0.8, 9.53], [1.39, 0.79, 9.54], [2.75, 3.18, 9.53], [-0.0, 3.18, 11.14], [2.76, 1.59, 11.76], [5.51, 9.55, 12.31], [1.38, 2.39, 13.98], [-1.38, 2.39, 13.98], [2.76, 0.0, 13.98], [0.07, 0.02, 15.7], [0.03, 3.15, 16.18], [2.75, 1.6, 17.31], [-1.42, 4.03, 18.34], [1.3, 4.06, 18.36], [-0.16, 1.63, 18.43], [4.01, 0.6, 20.96], [-2.74, 4.8, 7.32], [-2.76, 7.97, 7.61], [1.38, 5.58, 9.53], [-1.37, 5.56, 9.54], [-0.01, 7.96, 9.53], [-2.76, 7.96, 11.14], [-0.0, 6.37, 11.76], [8.27, 4.78, 12.31], [-1.38, 7.17, 13.98], [-4.14, 7.17, 13.98], [0.0, 4.78, 13.98], [-2.74, 4.79, 15.64], [-2.8, 7.97, 16.23], [0.02, 6.43, 16.81], [-4.09, 8.73, 18.55], [-1.25, 8.71, 18.42], [-2.68, 6.38, 18.51], [0.02, 5.96, 20.35], [5.53, 0.03, 7.32], [5.51, 3.19, 7.61], [9.66, 0.8, 9.53], [6.9, 0.79, 9.54], [8.27, 3.18, 9.53], [5.51, 3.18, 11.14], [8.27, 1.59, 11.76], [-0.0, 9.55, 12.31], [6.9, 2.39, 13.98], [4.14, 2.39, 13.98], [8.27, 0.0, 13.98], [5.43, 0.09, 15.7], [5.49, 3.19, 16.22], [8.24, 1.58, 16.86], [4.19, 4.01, 18.51], [6.97, 4.01, 18.4], [5.65, 1.58, 18.52], [8.39, 1.27, 20.47], [2.77, 4.8, 7.32], [2.75, 7.97, 7.61], [6.9, 5.58, 9.53], [4.14, 5.56, 9.54], [5.51, 7.96, 9.53], [2.76, 7.96, 11.14], [5.52, 6.37, 11.76], [2.75, 4.78, 12.31], [4.14, 7.17, 13.98], [1.38, 7.17, 13.98], [5.52, 4.78, 13.98], [2.8, 4.71, 15.67], [2.75, 7.98, 16.2], [5.57, 6.36, 16.92], [1.44, 8.76, 18.53], [4.17, 8.72, 18.41], [2.75, 6.37, 18.4], [4.9, 6.65, 20.45], [0.29, 1.49, 35.88], [4.23, 9.23, 34.3], [-4.43, 8.77, 31.85], [5.02, 6.95, 30.27], [4.24, 9.23, 27.89], [-4.43, 8.76, 26.3], [-0.29, 3.37, 22.37], [0.63, 0.54, 20.72], [7.39, 0.13, 35.88], [0.29, 7.86, 34.3], [2.66, 7.4, 31.85], [1.08, 5.58, 30.27], [0.3, 7.86, 27.89], [2.66, 7.4, 26.3], [7.81, 0.65, 23.66], [0.54, 8.19, 22.68], [5.02, 6.95, 35.88], [3.45, 5.13, 34.3], [5.81, 4.67, 31.85], [4.24, 2.85, 30.27], [3.45, 5.13, 27.89], [5.81, 4.67, 26.29], [4.62, 8.75, 22.94], [3.46, 5.19, 22.9], [-2.07, 8.31, 35.88], [-3.65, 6.5, 34.3], [-1.28, 6.04, 31.85], [8.18, 4.22, 30.27], [-3.64, 6.5, 27.89], [-1.31, 6.04, 26.33], [-2.15, 8.23, 23.85], [-2.98, 6.86, 21.25], [1.08, 5.59, 35.88], [-0.49, 3.77, 34.3], [1.87, 3.31, 31.85], [0.3, 1.49, 30.27], [-0.49, 3.77, 27.89], [1.86, 3.32, 26.29], [0.87, 5.5, 24.02], [2.56, 3.59, 20.6], [4.23, 2.86, 35.88], [2.66, 1.04, 34.3], [5.02, 0.58, 31.85], [-2.07, 8.31, 30.27], [2.66, 1.04, 27.89], [5.0, 0.58, 26.29], [4.5, 2.62, 23.76], [1.95, 1.22, 23.6], [8.17, 4.22, 35.88], [6.6, 2.4, 34.3], [8.96, 1.94, 31.85], [7.39, 0.13, 30.27], [6.6, 2.4, 27.89], [8.98, 1.95, 26.32], [8.08, 4.41, 22.79], [6.0, 3.48, 20.87]], "relaxed_positions_A": [[0.01, 0.03, 7.32], [-0.0, 3.19, 7.61], [4.14, 0.8, 9.53], [1.39, 0.79, 9.54], [2.75, 3.18, 9.53], [-0.0, 3.18, 11.14], [2.76, 1.59, 11.76], [5.51, 9.55, 12.31], [1.38, 2.39, 13.98], [-1.38, 2.39, 13.98], [2.76, 0.0, 13.98], [0.05, 0.03, 15.69], [0.03, 3.19, 16.17], [2.77, 1.6, 17.12], [-1.42, 4.02, 18.33], [1.31, 4.04, 18.35], [-0.14, 1.65, 18.39], [3.9, 0.53, 20.9], [-2.74, 4.8, 7.32], [-2.76, 7.97, 7.61], [1.38, 5.58, 9.53], [-1.37, 5.56, 9.54], [-0.01, 7.96, 9.53], [-2.76, 7.96, 11.14], [-0.0, 6.37, 11.76], [8.27, 4.78, 12.31], [-1.38, 7.17, 13.98], [-4.14, 7.17, 13.98], [0.0, 4.78, 13.98], [-2.73, 4.78, 15.64], [-2.77, 7.96, 16.21], [0.01, 6.42, 16.81], [-4.08, 8.77, 18.45], [-1.27, 8.71, 18.4], [-2.69, 6.4, 18.49], [-0.0, 5.89, 20.33], [5.53, 0.03, 7.32], [5.51, 3.19, 7.61], [9.66, 0.8, 9.53], [6.9, 0.79, 9.54], [8.27, 3.18, 9.53], [5.51, 3.18, 11.14], [8.27, 1.59, 11.76], [-0.0, 9.55, 12.31], [6.9, 2.39, 13.98], [4.14, 2.39, 13.98], [8.27, 0.0, 13.98], [5.48, 0.06, 15.67], [5.51, 3.21, 16.21], [8.23, 1.59, 16.9], [4.16, 4.01, 18.48], [6.95, 4.01, 18.41], [5.59, 1.59, 18.49], [8.31, 1.19, 20.49], [2.77, 4.8, 7.32], [2.75, 7.97, 7.61], [6.9, 5.58, 9.53], [4.14, 5.56, 9.54], [5.51, 7.96, 9.53], [2.76, 7.96, 11.14], [5.52, 6.37, 11.76], [2.75, 4.78, 12.31], [4.14, 7.17, 13.98], [1.38, 7.17, 13.98], [5.52, 4.78, 13.98], [2.82, 4.75, 15.66], [2.78, 7.99, 16.22], [5.61, 6.37, 16.93], [1.41, 8.76, 18.5], [4.15, 8.73, 18.48], [2.74, 6.38, 18.4], [4.86, 6.59, 20.47], [0.3, 1.47, 35.89], [4.24, 9.21, 34.3], [-4.42, 8.75, 31.85], [5.03, 6.93, 30.28], [4.25, 9.21, 27.9], [-4.43, 8.75, 26.31], [-0.3, 3.41, 22.47], [0.49, 0.41, 20.64], [7.4, 0.11, 35.89], [0.3, 7.85, 34.3], [2.67, 7.39, 31.85], [1.09, 5.57, 30.28], [0.31, 7.84, 27.9], [2.68, 7.38, 26.3], [7.7, 0.63, 23.71], [0.55, 8.14, 22.64], [5.03, 6.93, 35.89], [3.45, 5.12, 34.3], [5.82, 4.66, 31.85], [4.24, 2.84, 30.28], [3.46, 5.11, 27.9], [5.82, 4.65, 26.28], [4.5, 8.7, 22.95], [3.55, 5.13, 22.99], [-2.06, 8.3, 35.89], [-3.64, 6.48, 34.3], [-1.27, 6.02, 31.85], [8.18, 4.2, 30.28], [-3.63, 6.48, 27.9], [-1.3, 6.02, 26.34], [-2.15, 8.17, 23.72], [-3.03, 6.64, 21.26], [1.09, 5.57, 35.89], [-0.49, 3.75, 34.3], [1.88, 3.29, 31.85], [0.3, 1.47, 30.28], [-0.48, 3.75, 27.9], [1.88, 3.3, 26.3], [0.96, 5.52, 24.07], [2.57, 3.56, 20.6], [4.24, 2.84, 35.89], [2.67, 1.02, 34.3], [5.03, 0.56, 31.85], [-2.06, 8.3, 30.28], [2.67, 1.02, 27.9], [5.01, 0.56, 26.28], [4.44, 2.52, 23.79], [1.88, 1.19, 23.52], [8.18, 4.2, 35.89], [6.61, 2.39, 34.3], [8.97, 1.93, 31.85], [7.4, 0.11, 30.28], [6.61, 2.38, 27.9], [8.99, 1.94, 26.33], [8.03, 4.23, 22.9], [5.95, 3.4, 20.83]], "largest_force_eV_per_A": 0.049}, "notes_on_the_results": {"warnings": ["Sb has few states at its Fermi level, which its faces, strain or doping can therefore move, and it's calculated without spin–orbit coupling.", "The joined cell has rearranged, moving an atom of La in LaPt₂ by 1.7 Å and an atom of Sb in Sb by 3.5 Å, and another search could end elsewhere."]}, "run_times": ["structure search with the learned potential PET-MAD and D3 (128 atoms): 421 s on 16 vCPUs (AMD EPYC).", "r²SCAN+rVV10 relaxation of a slab in our DFT code, 5 runs (56 to 128 atoms): 140 to 471 s each on 16 vCPUs (AMD EPYC, Intel Xeon).", "r²SCAN+rVV10 single point of a slab in our DFT code, 3 runs (128 atoms): 556 to 779 s each on 60 vCPUs (AMD EPYC, Intel Xeon).", "r²SCAN+rVV10 relaxation of a slab in our DFT code, 2 runs (72 atoms): 314 to 1,019 s each on 16 vCPUs (AMD EPYC, Intel Xeon).", "r²SCAN+rVV10 single point of a slab in our DFT code, 2 runs (72 atoms): 1,981 to 2,069 s each on 16 vCPUs (Intel Xeon).", "r²SCAN+rVV10 single point of a slab in our DFT code, 2 runs (56 to 72 atoms): 114 to 363 s each on 16 vCPUs (AMD EPYC, Intel Xeon)."]}